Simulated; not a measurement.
{"formula": "Ti2VO6", "space_group": "Pnnm", "property": "dielectric response", "method": {"name": "r²SCAN+U (U = 1.4 eV on Ti and 1 eV on V) finite displacements for the vibrations and the Born charges, by forces and Berry phases, and HSE06 perturbation theory for the electronic permittivity, at 0 K, in its magnetic order", "program": "dft", "known_error": "In our tests of this method on magnetic insulators in which HSE06 gave a value, most of them with a U, the electronic permittivity was typically 5% from the measured one (12 crystals, whose mean errors reached 10%), and the static one typically 7% (15, many measured at room temperature, whose mean errors reached 21%)."}, "notes": ["Perturbation theory here doesn't take r²SCAN with spin, so the electronic permittivity is HSE06's, on the same structure.", "The indices and the reflectance, at normal incidence, hold well below the gap and above the vibrations, and the polarisability is by Clausius and Mossotti's relation. A single permittivity is a mean over directions, and the single index and the reflectance follow from the mean electronic permittivity. The principal indices are listed lowest first, and the birefringence is their spread.", "Tensors have x along a and y in the plane of a and b, and a Born tensor is that of the atom at its site's listed position, with a row for each direction of the field. An element's sites are numbered in the structure's order.", "The listed frequencies are harmonic, at Γ and transverse, with each degenerate set given once. Stability away from Γ wasn't calculated.", "The remaining notes are on the crystal's structure and ground state.", "r²SCAN+U can choose the wrong magnetic order, or give one to a crystal that really has none.", "A U can give moments to a compound with one d electron that really has none, as it does the metal SrVO₃, and VO₂, whose ions really pair."], "caution": "Some of these results are doubtful; see the notes after them.", "structure": {"cell": {"a": 4.665, "b": 4.969, "c": 8.412}, "sites": [["Ti", "4e", 0, 0, 0.1932], ["V", "2c", 0, 0.5, 0], ["O", "4g", 0.1867, 0.18, 0], ["O", "8h", 0.2337, 0.6668, 0.1712]], "relaxed_in": "r²SCAN+U (U = 1.4 eV on Ti and 1 eV on V)", "starting_structure": "a calculated one from the Alexandria database"}, "values": {"static_permittivity": 160, "electronic_permittivity": 5.67, "ionic_permittivity": 155, "refractive_index": 2.38, "principal_refractive_indices": [2.269, 2.327, 2.537], "birefringence": 0.268, "reflectance_below_the_gap": 0.167, "electronic_polarisability_Å3_per_formula_unit": 14.2, "static_permittivity_tensor": [[56.1, 0, 0], [0, 389, 0], [0, 0, 35.7]], "electronic_permittivity_tensor": [[5.15, 0, 0], [0, 6.44, 0], [0, 0, 5.42]], "born_charges_e": [{"site": "Ti", "mean": 5.99, "tensor": [[5.72, -0.3, 0], [0.75, 6.83, 0], [0, 0, 5.42]]}, {"site": "V", "mean": 5.32, "tensor": [[3.54, 1.15, 0], [-1.54, 7.22, 0], [0, 0, 5.21]]}, {"site": "O1", "mean": -2.84, "tensor": [[-1.26, 0.2, 0], [0.35, -4.27, 0], [0, 0, -2.98]]}, {"site": "O2", "mean": -2.91, "tensor": [[-3.12, 1.24, -1.59], [1.31, -3.09, 0.07], [-1.43, 0.03, -2.53]]}], "infrared_active_frequencies_cm-1": [64, 106, 175, 180, 247, 264, 293, 294, 306, 361, 370, 379, 397, 424, 444, 485, 526, 574, 623, 653, 751], "permittivity_that_each_adds": [105, 12.1, 20.7, 1.04, 0.02, 8.98, 0.84, 0.04, 0.32, 0.89, 2.5, 0.14, 0.0, 0.1, 0.43, 0.1, 0.56, 0.79, 0.07, 0.03, 0.13], "other_optical_frequencies_cm-1": [110, 149, 170, 173, 269, 279, 298, 301, 309, 330, 334, 343, 352, 375, 411, 412, 435, 436, 460, 475, 506, 526, 558, 561, 576, 582, 636, 704, 730, 822], "highest_polar_longitudinal_frequency_cm-1": 854}, "ground_state": {"method": "r²SCAN+U", "program": "dft", "energy_above_hull_meV_per_atom": 50, "magnetic_order": "antiferromagnetic"}, "notes_on_the_results": {"notes": ["Of the 155 that the ions add to the mean permittivity, 105 comes from the vibration at 64 cm⁻¹ (kinetic energy 49% V, 30% O and 21% Ti) and 20.7 from that at 175 cm⁻¹ (45% O, 31% V and 24% Ti). The polar vibrations' mean frequency, weighted by what each adds and taken over inverse squares, is 75 cm⁻¹.", "The lowest optical vibration's kinetic energy is 49% V, 30% O and 21% Ti, and the highest one's 89% O and 11% Ti.", "Where the gap without exact exchange is narrow or closed, as it is here, HSE06's electronic permittivity can be far off.", "The structure's symmetry forbids piezoelectricity.", "For comparison, the crystal was relaxed again and calculated wholly in PBEsol, with a U of 2.4 eV on V. Its volume there is 1.1% smaller. That gives a mean electronic permittivity of 7.26 and no firm static one, with the lowest vibration at 52 cm⁻¹. That relaxation, and any run in PBEsol with phonons or Berry phases, count in this record's times, but not in its values.", "The remaining notes are on the crystal's structure and ground state.", "Another structure of this formula, one from Alexandria in space group P4_2/mnm, lies 29 meV per atom below the crystal."]}, "run_times": {"this_property": ["r²SCAN+U finite-difference Γ-point phonons with their ground state, 2 runs (18 atoms, spin-polarised): 16 min (120 k-points) and 47 min (450 k-points) on 16 vCPUs (AMD EPYC).", "r²SCAN+U single point with Berry-phase polarisation, 16 runs (18 atoms, 320 k-points, spin-polarised): 97 s to 3.9 min each on 16 vCPUs (AMD EPYC), summing to 49 min.", "HSE06 single point (18 atoms, 48 k-points, spin-polarised): 3.8 min on 16 vCPUs (AMD EPYC).", "HSE06 DFPT permittivity and Born charges with their ground state (18 atoms, 48 k-points, spin-polarised): 15 min on 32 vCPUs (AMD EPYC).", "PBEsol+U single point, 4 runs (18 atoms, spin-polarised): from 9 s (36 k-points, light settings) to 19 s (48 k-points) on 4 vCPUs (AMD EPYC), summing to 55 s.", "PBEsol+U single point (18 atoms, 192 k-points, spin-polarised): 14 s on 16 vCPUs (AMD EPYC).", "PBEsol+U search for the lowest filling of the orbitals, 2 runs (18 atoms, 18 k-points, spin-polarised, light settings): 8 to 44 s each on 4 vCPUs (AMD EPYC).", "PBEsol+U relaxation (18 atoms, 48 k-points, spin-polarised, 7 steps): 16 s on 16 vCPUs (AMD EPYC).", "PBEsol+U single point with band energies, 3 runs (18 atoms, 192 k-points, spin-polarised): from 12 s (bands at 10 k-points) to 24 s (bands at 36 k-points) on 16 vCPUs (AMD EPYC), summing to 59 s.", "PBEsol+U DFPT Γ-point phonons, permittivity and Born charges with their ground state (18 atoms, 120 k-points, 480-point k-mesh for the field's response in a reduced basis, spin-polarised): 32 min on 16 vCPUs (AMD EPYC).", "Together these used 48 vCPU-hours."]}}